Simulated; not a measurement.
{"formula": "YTiO3", "space_group": "Pnma", "property": "the electronic and static permittivities, Born charges and optical vibrations at Γ", "method": {"name": "the dielectric response, starting from the crystal as relaxed in r²SCAN+D3", "program": "our DFT code", "run_in": "r²SCAN+U+rVV10, with HSE06's ε∞", "as_run": ["In r²SCAN+D3 the gap is under 0.3 eV, so the crystal was relaxed again in r²SCAN+U+rVV10, with a U of 1.4 eV on Ti. Its cell is then 1.2% larger, and its gap on the k-mesh is 1.17 eV."], "in_general": "Perturbation theory gives the electronic permittivity and, except in most magnets, the Born charges. Where it can't take the ground state's functional, another stands in. Harmonic vibrations give the ions' part. Against measurements, r²SCAN's electronic permittivity was typically 5% off (HSE06's 2%), at worst 31% high or 66% low, and the top frequency 3%. Across 120 crystals, r²SCAN's static permittivity was typically 4% off below 20, and 21% above. Our DFT code gives the electrons' response and force constants. A repeat uses VASP. Our own scripts take slopes where runs give only forces or Berry phases, impose symmetry and sum rules, find the modes, and apply Gonze and Lee's formulas."}, "caution": "Some of these results are doubtful; see the notes after them.", "values": {"electronic_permittivity": "4.84 (in HSE06, on the structure from r²SCAN+U+rVV10)", "static_permittivity": 18.6, "refractive_index": "2.201 (in HSE06, on the structure from r²SCAN+U+rVV10)", "birefringence": "0.076 (in HSE06, on the structure from r²SCAN+U+rVV10)", "lowest_optical_vibration_at_Γ_in_cm⁻¹": "112 (in r²SCAN+U+rVV10)", "highest_vibration_at_Γ_without_the_longitudinal_shift_in_cm⁻¹": "649 (in r²SCAN+U+rVV10)", "highest_vibration_at_Γ_with_the_longitudinal_shift_in_cm⁻¹": 702}, "structure": {"cell": {"a": 5.697, "b": 7.566, "c": 5.286}, "sites": [["Y", "4c", 0.0755, 0.25, 0.4758], ["Ti", "4a", 0, 0, 0], ["O", "4c", 0.4568, 0.25, 0.6227], ["O", "8d", 0.1926, 0.5572, 0.6898]], "relaxed_in": "r²SCAN+D3", "starting_structure": "a measured one from the Crystallography Open Database"}, "notes_on_the_results": {"notes": ["In r²SCAN+D3 the gap is under 0.3 eV, so the crystal was relaxed again in r²SCAN+U+rVV10, with a U of 1.4 eV on Ti. Its cell is then 1.2% larger, and its gap on the k-mesh is 1.17 eV.", "Our DFT code calculated the vibrations at Γ and the Born charges in r²SCAN+U+rVV10, from the forces and the Berry phases with atoms moved, for the relaxed crystal, in its magnetic order. Perturbation theory here doesn't take that functional with spin, so the electronic permittivity is HSE06's, on the same structure. In our tests HSE06's electronic permittivity was 5% below the measured one in MnO, and 7 to 25% below PBEsol+U's in four oxides.", "Electronic permittivity ε∞, with the ions held: 4.95 along a, 4.63 along b and 4.96 along c, with a mean of 4.84. Well below the gap and above the vibrations, the mean gives a refractive index of 2.201, and the birefringence is 0.076.", "Born charges in e, as means over directions: Y +3.93, Ti +3.66 (principal values +3.04, +3.92 and +4.03), O1 −2.64 (principal values −3.40, −2.85 and −1.68), O2 −2.48 (principal values −3.27, −2.23 and −1.94).", "Static permittivity, with the ions free and the cell held: 16.1 along a, 21.7 along b and 18.0 along c, with a mean of 18.6. Of the 13.8 that the ions add to the mean, 2.73 comes from the vibration at 169 cm⁻¹ (kinetic energy 53% O, 30% Y and 17% Ti), 1.73 from that at 208 cm⁻¹ (43% Y, 33% O and 23% Ti) and 1.38 from that at 380 cm⁻¹ (53% Ti and 40% O). The lowest vibration that adds 0.1 or more is at 136 cm⁻¹ (73% Y and 20% Ti), and adds 0.15. The polar vibrations' mean frequency, weighted by what each adds and taken over inverse squares, is 248 cm⁻¹.", "Optical vibrations at Γ, without the longitudinal shift, run from 112 to 649 cm⁻¹, and number 57. The lowest one's kinetic energy is 76% Y and 17% O, and the highest one's 100% O. With the field that a long polar wave brings, the highest frequency in any direction is 702 cm⁻¹, and that vibration's kinetic energy is 74% O and 21% Ti.", "For comparison, the crystal was relaxed again and calculated wholly in PBEsol, with a U of 4 eV on Ti, without dispersion forces. Its volume there is 0.3% larger. That gives a mean electronic permittivity of 5.11 and a static one of 19.7, with the lowest vibration at 107 cm⁻¹."], "on_the_method": {"caveats": ["Our DFT code calculated the vibrations at Γ and the Born charges in r²SCAN+U+rVV10, from the forces and the Berry phases with atoms moved, for the relaxed crystal, in its magnetic order. Perturbation theory here doesn't take that functional with spin, so the electronic permittivity is HSE06's, on the same structure. In our tests HSE06's electronic permittivity was 5% below the measured one in MnO, and 7 to 25% below PBEsol+U's in four oxides."]}}, "run_times": {"this_calculation": ["Our DFT code, r²SCAN+U+rVV10 single point, 4 runs (20 atoms, spin-polarised): from 7 s (24 k-points, light settings) to 11 s (54 k-points) on 4 vCPUs (AMD EPYC), summing to 36 s.", "Our DFT code, r²SCAN+U+rVV10 single point (20 atoms, 180 k-points, spin-polarised): 29 s on 16 vCPUs (AMD EPYC).", "Our DFT code, r²SCAN+U+rVV10 search for the lowest filling of the orbitals, 2 runs (20 atoms, 18 k-points, spin-polarised, light settings): 11 to 76 s each on 4 vCPUs (AMD EPYC).", "Our DFT code, r²SCAN+U+rVV10 relaxation (20 atoms, 54 k-points, spin-polarised, 7 steps): 17 s on 16 vCPUs (AMD EPYC).", "Our DFT code, r²SCAN+U+rVV10 single point with band energies, 3 runs (20 atoms, 180 k-points, spin-polarised): from 12 s (bands at 10 k-points) to 18 s (bands at 14 k-points) on 16 vCPUs, summing to 43 s.", "Our DFT code, r²SCAN+U+rVV10 finite-difference Γ-point phonons with their ground state (20 atoms, 96 k-points, spin-polarised): 9.7 min on 16 vCPUs (AMD EPYC).", "Our DFT code, r²SCAN+U+rVV10 single point with Berry-phase polarisation, 18 runs (20 atoms, 245 k-points, spin-polarised): 82 s to 7.5 min each on 16 vCPUs, summing to 57 min.", "Our DFT code, HSE06 single point (20 atoms, 36 k-points, spin-polarised): 1.9 min on 16 vCPUs (AMD EPYC).", "Our DFT code, HSE06 DFPT permittivity and Born charges with their ground state (20 atoms, 36 k-points, 144-point k-mesh for the field's response in a reduced basis, 18-point k-mesh for the exact exchange in that response, spin-polarised): 43 min on 32 vCPUs (AMD EPYC).", "Our DFT code, PBEsol+U single point, 5 runs (20 atoms, spin-polarised): from 6 s (24 k-points, light settings) to 21 s (180 k-points) on 4 vCPUs (AMD EPYC), summing to 56 s.", "Our DFT code, PBEsol+U search for the lowest filling of the orbitals, 2 runs (20 atoms, 18 k-points, spin-polarised, light settings): 7 to 45 s each on 4 vCPUs (AMD EPYC).", "Our DFT code, PBEsol+U relaxation (20 atoms, 36 k-points, spin-polarised, 7 steps): 53 s on 4 vCPUs (AMD EPYC).", "Our DFT code, PBEsol+U single point with band energies, 3 runs (20 atoms, 180 k-points, spin-polarised): from 12 s (bands at 73 k-points) to 15 s (bands at 10 k-points) on 16 vCPUs (AMD EPYC), summing to 41 s.", "Our DFT code, PBEsol+U DFPT Γ-point phonons, permittivity and Born charges with their ground state (20 atoms, 72 k-points, 288-point k-mesh for the field's response in a reduced basis, spin-polarised): 7.4 min on 16 vCPUs (AMD EPYC).", "Together these used 44 vCPU-hours."]}}